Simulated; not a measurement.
{"formula": "KCuFeS2", "space_group": "I-4m2", "property": "magnetic ground state among collinear orders", "method": {"name": "r²SCAN", "program": "dft", "known_error": "On insulators without a U in our tests, it told rightly whether a magnet has a net moment or is an antiferromagnet in 124 of 135, missed measured ordered moments by 0.4 μB on average, and gave an order to 9 of 22 that really have none. Its competing phases and elements may have used any of our builds. Put on one zero, their energies agreed within 0.13 meV per atom in nine of ten, but about one magnetic run in fifty ended in another state."}, "notes": ["The moments are spins alone, and a site's is that within a sphere whose radius is about 0.4 of its atom's shortest bond.", "r²SCAN's large moments can open a gap in a chalcogenide or pnictide of Fe, Co or Ni that is really a metal, as FeSe is, though a real gap may also be over twice as wide."], "caution": "Some of these results are doubtful; see the notes after them.", "structure": {"cell": {"a": 3.897, "c": 13.057}, "sites": [["K", "2a", 0, 0, 0], ["Cu", "2c", 0, 0.5, 0.25], ["Fe", "2d", 0, 0.5, 0.75], ["S", "4e", 0, 0, 0.3514]], "relaxed_in": "r²SCAN", "starting_structure": "a calculated one from the Alexandria database"}, "values": {"magnetic_order": "antiferromagnetic", "kind_of_order_is_decided_in_this_method": true, "net_moment_μB_per_formula_unit": 0.0, "site_moments_μB": {"Fe": [3.09, -3.09]}, "list_of_orders": [{"order": "the ground state's order (spins opposed in all of the Fe–Fe pairs at 3.88 Å and half at 7.13 Å)", "energy_meV_per_magnetic_atom": -15.2}, {"order": "spins opposed in 3/4 of the Fe–Fe pairs at 3.88 Å and half at 7.13 Å", "energy_meV_per_magnetic_atom": -11.5}, {"order": "spins opposed in half of the Fe–Fe pairs at 3.88 Å and half at 7.13 Å", "energy_meV_per_magnetic_atom": -7.9}, {"order": "spins opposed in none of the Fe–Fe pairs at 3.88 Å and all at 7.13 Å", "energy_meV_per_magnetic_atom": -2.1}, {"order": "parallel spins", "energy_meV_per_magnetic_atom": 0}]}, "ground_state": {"method": "r²SCAN", "program": "dft", "energy_above_hull_meV_per_atom": 50}, "notes_on_the_results": {"notes": ["By their coarse meshes of k-points, the list's energies can be several meV off.", "Spins are opposed in all of the Fe–Fe pairs at 3.90 Å and in none at 5.51 Å. The spins form alternating (110) layers, 2.8 Å apart.", "This is the lowest state found from six collinear starts. The list's distances and energies, per Fe, are from rougher runs with fewer k-points, on the structure relaxed from parallel spins. With the two compared states relaxed and with the full k-points, this state lies 19.0 meV per Fe below parallel spins. The list leaves out the state without moments, which lies at +1912.", "In its magnetic order, a distortion strains the crystal by up to 0.3%, which is averaged out in the structure that is given."]}}